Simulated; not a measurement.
{"formula": "ZrTiZnIn", "space_group": "P4mm", "property": "electric field gradients and quadrupole couplings", "method": {"name": "r²SCAN", "program": "dft", "known_error": "In our tests on 74 crystals, none a known magnet or with a U, 83 quadrupole couplings lay typically 10% from the measured ones, but small ones can be far off, and in four salts with nearly degenerate d orbitals Fe's Mössbauer splittings were mostly 1.6 to 3 times too large."}, "notes": ["The gradients are for atoms at rest. Vzz is the tensor's principal value of largest size. A coupling is the size of eQVzz/h, for the isotope's tabulated quadrupole moment Q (Stone, IAEA, INDC(NDS)-0833, 2021).", "Spin–orbit coupling is left out, which can move the gradients at and beside In. In our tests it moved some heavy elements' by next to nothing, and Bi's in Bi₂Se₃ by over half.", "The gradients are those of the magnetic state, whose order, uneven filling of the orbitals or slight distortion can give a site a gradient or an asymmetry that the structure's symmetry forbids. Where it makes a site's atoms differ, the largest is given. An NQR line leaves out the hyperfine field of that order, which would split it.", "The remaining notes are on the crystal's structure and ground state.", "r²SCAN can give a metal moments that are too large, or that the real one lacks, and can choose the wrong order."], "caution": "Some of these results are doubtful; see the notes after them.", "values": {"sites": {"Zr": {"Vzz_1e21_V_per_m2": 3.66, "asymmetry": 0.0, "isotope": "91Zr", "quadrupole_coupling_size_MHz": 15.6, "highest_NQR_line_MHz": 4.67}, "Ti": {"Vzz_1e21_V_per_m2": 0.8, "asymmetry": 0.0, "isotope": "49Ti", "quadrupole_coupling_size_MHz": 4.79, "highest_NQR_line_MHz": 1.03}, "Zn": {"Vzz_1e21_V_per_m2": -4.98, "asymmetry": 0.0, "isotope": "67Zn", "quadrupole_coupling_size_MHz": 14.7, "highest_NQR_line_MHz": 4.41}, "In": {"Vzz_1e21_V_per_m2": -12.8, "asymmetry": 0.0, "Vzz_axis": "along c", "isotope": "115In", "quadrupole_coupling_size_MHz": 239, "highest_NQR_line_MHz": 39.9}}}, "structure": {"cell": {"a": 3.011, "c": 8.284}, "sites": [["Zr", "1a", 0, 0, 0], ["Ti", "1a", 0, 0, 0.4531], ["Zn", "1b", 0.5, 0.5, 0.2365], ["In", "1b", 0.5, 0.5, 0.715]], "relaxed_in": "r²SCAN", "starting_structure": "a calculated one from the Alexandria database"}, "ground_state": {"method": "r²SCAN", "program": "dft", "energy_above_hull_meV_per_atom": 57, "magnetic_order": "ferromagnetic", "kind_of_order_is_decided_in_this_method": false}, "notes_on_the_results": {"notes": ["By Löwdin's projections, In's p orbital along the axis of Vzz holds 1.04 electrons, and the two across it 0.75 each on average. These counts move charge from anions to cations, so they compare only between sites with like neighbours, and to about 0.03 electron. In our tests such counts followed large changes of a gradient, but not always those of about 10%.", "At Zr, Ti and Zn, a coarser mesh of k-points may change the gradient by up to a quarter, or by 0.04 × 10²¹ V/m² where it is small.", "The remaining notes are on the crystal's structure and ground state.", "The magnetic order is undecided, since the lowest states are too close to rank with confidence."]}, "run_times": {"this_property": ["r²SCAN single point with electric field gradients, 2 runs (4 atoms, spin-polarised): 66 s (5,054 k-points) and 2.0 min (12,996 k-points) on 16 vCPUs (AMD EPYC).", "r²SCAN single point (4 atoms, 3,072 k-points, spin-polarised): 2.3 min on 4 vCPUs (AMD EPYC).", "Together these used 60 vCPU-minutes."]}}